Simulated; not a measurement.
{"formula": "SrSn2O3", "space_group": "Pcca", "property": "infrared spectrum", "method": {"name": "r²SCAN+rVV10, from the harmonic vibrations at Γ and the Born charges, with the response to a field in r²SCAN", "program": "dft", "known_error": "In our tests of r²SCAN on 200 measured infrared and Raman lines of 41 crystals, half of the frequencies were within 1.6% and nine in ten within 7%, soft ones worst, but no intensity was compared with a measurement."}, "notes": ["By symmetry, the optical modes are 8Ag + 9B1g + 9B2g + 10B3g, seen in Raman spectra alone; 8B1u + 8B2u + 9B3u, seen in infrared spectra alone; and 8Au, seen in neither.", "Only a few kinds of bond are examined in naming a mode's motion, so it may also stretch others.", "The lines are at their harmonic, transverse frequencies. Stability away from Γ wasn't calculated. Intensities are areas, averaged over directions and for a mole of the formula as it's written. A relative one has the largest as 100, and is null where symmetry forbids the line. Brackets give the direction of the field that is absorbed. Only the main shares of the kinetic energy are given.", "The values leave out spin–orbit coupling.", "The remaining notes are on the crystal's structure and ground state.", "The gap in r²SCAN+rVV10 is typically 20 to 30% too narrow, by our tests."], "caution": "Some of these results are doubtful; see the notes after them.", "values": {"infrared_active_lines": 25, "strongest_line_cm-1": 477, "its_intensity_km_per_mol": 848, "total_intensity_km_per_mol": 3651, "highest_polar_longitudinal_frequency_cm-1": 567, "lines": [{"frequency_cm-1": 11, "symmetry": "B3u (∥ a)", "relative_intensity": 0, "raman_active": false, "kinetic_energy": "Sn 58%, Sr 29%"}, {"frequency_cm-1": 38, "symmetry": "B3g", "relative_intensity": null, "raman_active": true, "kinetic_energy": "Sn 83%"}, {"frequency_cm-1": 58, "symmetry": "B1g", "relative_intensity": null, "raman_active": true, "kinetic_energy": "Sn 82%"}, {"frequency_cm-1": 61, "symmetry": "B2u (∥ b)", "relative_intensity": 0, "raman_active": false, "kinetic_energy": "Sn 81%"}, {"frequency_cm-1": 71, "symmetry": "B2g", "relative_intensity": null, "raman_active": true, "kinetic_energy": "Sn 69%, Sr 21%"}, {"frequency_cm-1": 76, "symmetry": "Ag", "relative_intensity": null, "raman_active": true, "kinetic_energy": "Sn 91%"}, {"frequency_cm-1": 86, "symmetry": "Au", "relative_intensity": null, "raman_active": false, "kinetic_energy": "Sr 44%, Sn 44%"}, {"frequency_cm-1": 93, "symmetry": "B1g", "relative_intensity": null, "raman_active": true, "kinetic_energy": "Sn 67%, Sr 22%"}, {"frequency_cm-1": 95, "symmetry": "B1u (∥ c)", "relative_intensity": 2, "raman_active": false, "kinetic_energy": "Sr 61%, Sn 28%"}, {"frequency_cm-1": 96, "symmetry": "Ag", "relative_intensity": null, "raman_active": true, "kinetic_energy": "Sn 64%, Sr 26%"}, {"frequency_cm-1": 103, "symmetry": "B2g", "relative_intensity": null, "raman_active": true, "kinetic_energy": "Sn 79%"}, {"frequency_cm-1": 104, "symmetry": "Au", "relative_intensity": null, "raman_active": false, "kinetic_energy": "Sn 89%"}, {"frequency_cm-1": 106, "symmetry": "B3g", "relative_intensity": null, "raman_active": true, "kinetic_energy": "Sn 58%, Sr 32%"}, {"frequency_cm-1": 108, "symmetry": "B3u (∥ a)", "relative_intensity": 0, "raman_active": false, "kinetic_energy": "Sn 86%"}, {"frequency_cm-1": 109, "symmetry": "B1g", "relative_intensity": null, "raman_active": true, "kinetic_energy": "Sn 91%"}, {"frequency_cm-1": 111, "symmetry": "B2u (∥ b)", "relative_intensity": 0, "raman_active": false, "kinetic_energy": "Sn 67%, Sr 24%"}, {"frequency_cm-1": 122, "symmetry": "B3u (∥ a)", "relative_intensity": 1, "raman_active": false, "kinetic_energy": "Sr 59%, Sn 38%"}, {"frequency_cm-1": 122, "symmetry": "Ag", "relative_intensity": null, "raman_active": true, "kinetic_energy": "Sn 86%"}, {"frequency_cm-1": 127, "symmetry": "B3g", "relative_intensity": null, "raman_active": true, "kinetic_energy": "Sr 74%, Sn 24%"}, {"frequency_cm-1": 132, "symmetry": "B1u (∥ c)", "relative_intensity": 0, "raman_active": false, "kinetic_energy": "Sn 86%"}, {"frequency_cm-1": 144, "symmetry": "B3g", "relative_intensity": null, "raman_active": true, "kinetic_energy": "Sn 83%"}, {"frequency_cm-1": 144, "symmetry": "B2g", "relative_intensity": null, "raman_active": true, "kinetic_energy": "Sn 88%"}, {"frequency_cm-1": 146, "symmetry": "B1g", "relative_intensity": null, "raman_active": true, "kinetic_energy": "Sr 57%, Sn 33%"}, {"frequency_cm-1": 146, "symmetry": "B1u (∥ c)", "relative_intensity": 0, "raman_active": false, "kinetic_energy": "Sn 96%"}, {"frequency_cm-1": 146, "symmetry": "Au", "relative_intensity": null, "raman_active": false, "kinetic_energy": "Sn 84%"}, {"frequency_cm-1": 152, "symmetry": "B2g", "relative_intensity": null, "raman_active": true, "kinetic_energy": "Sr 84%"}, {"frequency_cm-1": 158, "symmetry": "Au", "relative_intensity": null, "raman_active": false, "kinetic_energy": "Sn 54%, Sr 43%"}, {"frequency_cm-1": 160, "symmetry": "B2u (∥ b)", "relative_intensity": 0, "raman_active": false, "kinetic_energy": "Sr 63%, Sn 33%"}, {"frequency_cm-1": 172, "symmetry": "B3g", "relative_intensity": null, "raman_active": true, "kinetic_energy": "Sr 64%, Sn 26%"}, {"frequency_cm-1": 175, "symmetry": "Ag", "relative_intensity": null, "raman_active": true, "kinetic_energy": "Sr 67%, Sn 31%"}, {"frequency_cm-1": 182, "symmetry": "B3u (∥ a)", "relative_intensity": 0, "raman_active": false, "kinetic_energy": "Sr 70%, Sn 24%"}, {"frequency_cm-1": 215, "symmetry": "B2g", "relative_intensity": null, "raman_active": true, "kinetic_energy": "Sr 78%, Sn 20%"}, {"frequency_cm-1": 226, "symmetry": "B2u (∥ b)", "relative_intensity": 5, "raman_active": false, "kinetic_energy": "Sr 72%, Sn 24%"}, {"frequency_cm-1": 266, "symmetry": "B1g", "relative_intensity": null, "raman_active": true, "kinetic_energy": "O 91%"}, {"frequency_cm-1": 268, "symmetry": "B3u (∥ a)", "relative_intensity": 2, "raman_active": false, "kinetic_energy": "O 98%"}, {"frequency_cm-1": 269, "symmetry": "B1u (∥ c)", "relative_intensity": 5, "raman_active": false, "kinetic_energy": "O 88%"}, {"frequency_cm-1": 288, "symmetry": "B3g", "relative_intensity": null, "raman_active": true, "kinetic_energy": "O 95%"}, {"frequency_cm-1": 290, "symmetry": "B2u (∥ b)", "relative_intensity": 2, "raman_active": false, "kinetic_energy": "O 93%"}, {"frequency_cm-1": 292, "symmetry": "Ag", "relative_intensity": null, "raman_active": true, "kinetic_energy": "O 96%"}, {"frequency_cm-1": 310, "symmetry": "B3g", "relative_intensity": null, "raman_active": true, "kinetic_energy": "O 87%"}, {"frequency_cm-1": 311, "symmetry": "B2g", "relative_intensity": null, "raman_active": true, "kinetic_energy": "O 96%"}, {"frequency_cm-1": 312, "symmetry": "B3u (∥ a)", "relative_intensity": 69, "raman_active": false, "kinetic_energy": "O 84%"}, {"frequency_cm-1": 314, "symmetry": "Au", "relative_intensity": null, "raman_active": false, "kinetic_energy": "O 90%"}, {"frequency_cm-1": 324, "symmetry": "B1u (∥ c)", "relative_intensity": 89, "raman_active": false, "kinetic_energy": "O 90%", "motion": "stretches Sn–O"}, {"frequency_cm-1": 329, "symmetry": "B1g", "relative_intensity": null, "raman_active": true, "kinetic_energy": "O 91%"}, {"frequency_cm-1": 349, "symmetry": "B2u (∥ b)", "relative_intensity": 5, "raman_active": false, "kinetic_energy": "O 92%", "motion": "stretches Sn–O"}, {"frequency_cm-1": 349, "symmetry": "Ag", "relative_intensity": null, "raman_active": true, "kinetic_energy": "O 93%", "motion": "stretches Sn–O"}, {"frequency_cm-1": 351, "symmetry": "B3u (∥ a)", "relative_intensity": 17, "raman_active": false, "kinetic_energy": "O 93%", "motion": "stretches Sn–O"}, {"frequency_cm-1": 362, "symmetry": "B3g", "relative_intensity": null, "raman_active": true, "kinetic_energy": "O 89%", "motion": "stretches Sn–O"}, {"frequency_cm-1": 366, "symmetry": "B1g", "relative_intensity": null, "raman_active": true, "kinetic_energy": "O 95%", "motion": "stretches Sn–O"}, {"frequency_cm-1": 380, "symmetry": "B2g", "relative_intensity": null, "raman_active": true, "kinetic_energy": "O 89%", "motion": "stretches Sn–O"}, {"frequency_cm-1": 383, "symmetry": "B1u (∥ c)", "relative_intensity": 13, "raman_active": false, "kinetic_energy": "O 91%"}, {"frequency_cm-1": 392, "symmetry": "Au", "relative_intensity": null, "raman_active": false, "kinetic_energy": "O 87%", "motion": "stretches Sn–O"}, {"frequency_cm-1": 410, "symmetry": "B2u (∥ b)", "relative_intensity": 2, "raman_active": false, "kinetic_energy": "O 89%", "motion": "stretches Sn–O"}, {"frequency_cm-1": 412, "symmetry": "Ag", "relative_intensity": null, "raman_active": true, "kinetic_energy": "O 90%", "motion": "stretches Sn–O"}, {"frequency_cm-1": 422, "symmetry": "B2g", "relative_intensity": null, "raman_active": true, "kinetic_energy": "O 88%", "motion": "stretches Sn–O"}, {"frequency_cm-1": 436, "symmetry": "B3u (∥ a)", "relative_intensity": 79, "raman_active": false, "kinetic_energy": "O 88%", "motion": "stretches Sn–O"}, {"frequency_cm-1": 450, "symmetry": "B3g", "relative_intensity": null, "raman_active": true, "kinetic_energy": "O 95%", "motion": "stretches Sn–O"}, {"frequency_cm-1": 468, "symmetry": "B1u (∥ c)", "relative_intensity": 32, "raman_active": false, "kinetic_energy": "O 97%", "motion": "stretches Sn–O"}, {"frequency_cm-1": 477, "symmetry": "B2u (∥ b)", "relative_intensity": 100, "raman_active": false, "kinetic_energy": "O 88%", "motion": "stretches Sn–O"}, {"frequency_cm-1": 482, "symmetry": "Au", "relative_intensity": null, "raman_active": false, "kinetic_energy": "O 91%", "motion": "stretches Sn–O"}, {"frequency_cm-1": 496, "symmetry": "B1g", "relative_intensity": null, "raman_active": true, "kinetic_energy": "O 90%", "motion": "stretches Sn–O"}, {"frequency_cm-1": 496, "symmetry": "B3u (∥ a)", "relative_intensity": 2, "raman_active": false, "kinetic_energy": "O 95%", "motion": "stretches Sn–O"}, {"frequency_cm-1": 516, "symmetry": "B2g", "relative_intensity": null, "raman_active": true, "kinetic_energy": "O 96%", "motion": "stretches Sn–O"}, {"frequency_cm-1": 520, "symmetry": "Au", "relative_intensity": null, "raman_active": false, "kinetic_energy": "O 96%", "motion": "stretches Sn–O"}, {"frequency_cm-1": 527, "symmetry": "B3g", "relative_intensity": null, "raman_active": true, "kinetic_energy": "O 97%", "motion": "stretches Sn–O"}, {"frequency_cm-1": 533, "symmetry": "B1u (∥ c)", "relative_intensity": 4, "raman_active": false, "kinetic_energy": "O 97%", "motion": "stretches Sn–O"}, {"frequency_cm-1": 544, "symmetry": "B1g", "relative_intensity": null, "raman_active": true, "kinetic_energy": "O 95%", "motion": "stretches Sn–O"}, {"frequency_cm-1": 560, "symmetry": "Ag", "relative_intensity": null, "raman_active": true, "kinetic_energy": "O 90%", "motion": "stretches Sn–O"}]}, "structure": {"cell": {"a": 5.686, "b": 9.64, "c": 9.831}, "sites": [["Sr", "4d", 0.25, 0, 0.1241], ["Sn", "8f", 0.1326, 0.2878, 0.4097], ["O", "4c", 0, 0.164, 0.25], ["O", "8f", 0.0722, 0.1637, 0.9511]], "relaxed_in": "r²SCAN+rVV10", "starting_structure": "a calculated one from the Open Quantum Materials Database"}, "ground_state": {"method": "r²SCAN+rVV10", "program": "dft", "energy_above_hull_meV_per_atom": 139, "magnetic_order": "none"}, "notes_on_the_results": {"notes": ["The second strongest line, at 324 cm⁻¹, is 89% as strong as the strongest, so a small error could make them change places.", "The Born charges, as means over directions and each element's atoms, are 2.50 for Sr, 2.11 for Sn and −2.24 for O. A line's dipole needn't follow from the mean Born charges, since their principal values run from 1.69 to 2.64 for Sn and from −3.51 to −1.15 for O.", "The polar mode at 11 cm⁻¹ is so soft that a small error in the forces would move it far.", "The lowest vibration at Γ, at 11 cm⁻¹, is too near zero to tell whether the crystal would distort."]}, "run_times": {"this_property": ["r²SCAN+rVV10 finite-difference Γ-point phonons with their ground state (24 atoms, 45 k-points): 4.2 min on 16 vCPUs (AMD EPYC).", "r²SCAN DFPT permittivity and Born charges with their ground state (24 atoms, 45 k-points, further k-points of its own for the field's response): 31 s on 16 vCPUs (AMD EPYC).", "Together these used 76 vCPU-minutes."]}}